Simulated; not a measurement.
{"formula": "CClF3", "space_group": "Cmc2_1", "property": "band gap under pressure", "method": {"name": "r²SCAN+rVV10, from cells of slightly less and more volume with the shape and atoms relaxed, at 0 K", "program": "dft", "known_error": "In our tests of r²SCAN on nine mostly stiff crystals without moments, the gap's dE/d ln V was on average 1.0 eV from the measured one and its dE/dP 7 meV per GPa, though a soft crystal's error per GPa can be many times that."}, "notes": ["Its molecules, chains or layers are only weakly bound to one another, so the modulus, and any slope per GPa, is rough.", "The remaining notes are on the crystal's structure and ground state.", "In a crystal of molecules, the gap in r²SCAN+rVV10 was typically 35 to 45% narrower than by G₀W₀ in our tests."], "caution": "Some of these results are doubtful; see the notes after them.", "values": {"gap_slope_with_pressure_meV_per_GPa": 5.6, "gap_slope_with_log_volume_eV": -0.05, "least_direct_gap_slope_with_log_volume_eV": -0.04, "hydrostatic_bulk_modulus_GPa": 9.1}, "structure": {"cell": {"a": 7.024, "b": 9.472, "c": 4.571}, "sites": [["C", "4a", 0, 0.184, 0], ["Cl", "4a", 0, 0.3636, 0.0986], ["F", "4a", 0, 0.1705, 0.7107], ["F", "8b", 0.1535, 0.1201, 0.1064]], "relaxed_in": "r²SCAN+rVV10", "starting_structure": "a calculated one from the Materials Project"}, "ground_state": {"method": "r²SCAN+rVV10", "program": "dft", "energy_above_hull_meV_per_atom": 19, "band_gap_eV": 7.13, "magnetic_order": "none"}, "notes_on_the_results": {"notes": ["With 2% less and more volume (steps of 0.02 in ln V), and the shape and atoms relaxed, the pressure changes by +0.19 and −0.17 GPa, which is a bulk modulus of 9.1 GPa. Each 1% of volume changes a by 0.41%, b by 0.28% and c by 0.31%.", "The r²SCAN+rVV10 gap changes by +1 meV when squeezed and by −1 meV when stretched, so dE/d ln V is −0.05 eV and dE/dP is 5.6 meV per GPa.", "The gap stays direct, so the least direct gap has nearly the same slope.", "A slope of under 1 eV in the volume is within the method's error, so even its sign is unsure."]}, "run_times": {"this_property": ["r²SCAN+rVV10 relaxation in a fixed cell, 8 runs (10 atoms, 240 k-points): from 4 s to 10 s (both of those: 1 step) on 16 vCPUs, summing to 53 s.", "r²SCAN+rVV10 single point with band energies, 3 runs (10 atoms, 75 k-points, bands at 49 k-points): 12 to 13 s each on 4 vCPUs (Intel Xeon), summing to 38 s.", "Together these used 17 vCPU-minutes."]}}